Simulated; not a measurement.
{"formula": "Cd4TeSeS2", "space_group": "I-42m", "property": "point defect", "of": {"defect": "N on Se's site"}, "method": {"name": "r²SCAN+rVV10 supercell at one k-point, searched from several starting structures in PBEsol, corrected for its size, and set against HSE06's band edges", "program": "VASP 6.6.1, with our DFT code for the band edges and the permittivity, and pydefect 0.10.1 for the correction", "known_error": "Twenty-four acceptors' levels were 0.26 eV from measured ones on average, and mostly too deep; formation energies were 0.5 eV off for Schottky and Frenkel pairs, nearly all in halides, and a like calculation of neutral oxygen vacancies was 0.8 eV off."}, "notes": ["Charges from +1 to −1 were calculated, in a supercell of 48 atoms whose images lie 11.4 Å apart. There, at one mean-value k-point, away from Γ, VASP relaxed eight defect structures with PBEsol, and then, with r²SCAN+rVV10, the best at each charge that the defect held. A relaxation stops, often at its first step in the second functional, once it is predicted to gain under 4 meV more in the first or 8 meV in the second, and that gain is counted. One that runs out of steps may have up to 50 meV left. The size correction (after Kumagai and Oba) uses a static permittivity of 9.8.", "Only the nearest neighbours are listed, so longer bonds may be left out.", "The remaining notes are on the crystal's structure and ground state.", "Without spin–orbit coupling, a narrow gap in r²SCAN+rVV10 of a compound of Sb, Te, Hg or Tl can be too wide as well as too narrow.", "With spin–orbit coupling a gap in r²SCAN+rVV10 is usually too narrow, so it needn't be nearer the real one than the gap without."], "caution": "Some of these results are doubtful; see the notes after them.", "structure": {"cell": {"a": 6.09, "c": 12.104}, "sites": [["Cd", "8i", 0.2392, 0.2392, 0.3644], ["Te", "2a", 0, 0, 0], ["Se", "2b", 0, 0, 0.5], ["S", "4d", 0, 0.5, 0.25]], "relaxed_in": "r²SCAN+rVV10", "starting_structure": "a calculated one from the Alexandria database"}, "values": {"stable_charges": null, "transition_levels": null, "formation_energy_with_fermi_level_at_valence_band_top_eV": null, "formation_energy_with_fermi_level_in_mid_gap_eV": null}, "ground_state": {"method": "r²SCAN+rVV10", "program": "our DFT code", "energy_above_hull_meV_per_atom": 24, "magnetic_order": "none"}, "notes_on_the_results": {"notes": ["The band edges are HSE06's, by our DFT code, 1.6 eV apart. Aligned by the mean electrostatic potential, HSE06's valence-band top lies 0.28 eV below r²SCAN+rVV10's, and its conduction-band bottom 0.23 eV above r²SCAN+rVV10's, whose gap is 1.08 eV with the supercell's settings. These values leave out spin–orbit coupling, which narrows the ground state's gap by 0.14 eV. Unless it is said below, a deep level stays put while those edges move, so its depth changes by that edge's shift.", "The defect's levels aren't settled, since at a charge of +1 the whole cell rearranged. Started from the same rearrangement, the perfect supercell gains nothing that matters in PBEsol, so the rearrangement is the defect's own, and reaches too far for this cell.", "The study goes on without counting those runs of the defect, so none of the numbers below is settled. That leaves no calculated state at a charge of +1, though one there may be stable. It may lie far lower, so any formation energy below may be far too high, and any charge beyond those that were calculated is a guess. As the Fermi level rises through the gap, the defect's charge goes from 0 to −1. (0/−1) lies 0.36 eV above the valence-band top and 1.24 eV below the conduction-band bottom: its hole traps itself on a single N (one with 4 Cd neighbours), though it is at the point of spreading. That comes from the closed shell's own orbital, counted from the band edge, which avoids the self-interaction that spreads such a carrier. This level moves with that edge, so HSE06's shift is no part of its depth. In our tests a carrier that spreads this far over its neighbours came out 0.2 to 0.3 eV too deep in a cell of the usual size.", "At a charge of −1, it has 4 Cd at 2.17 Å, where Se had 4 Cd at 2.63 Å. At a charge of 0 the defect has the trapped hole. 40% of its orbital is on one N, with 22% in all on two Te nearby. The N's 4 bonds to Cd, of 2.17 Å, lengthen by between 0.03 and 0.13 Å.", "Formation energy, not settled: 2.85 eV with the Fermi level in mid-gap (3.29 eV at the valence-band top and 2.06 eV at the conduction-band bottom), under the conditions of growth that favour the defect most, with chemical potentials, counted from the elements at 0 K, of −1.03 eV for N and −1.45 eV for Se, in equilibrium with elemental Cd, N₂ gas at 1000 K and 1 bar and solid CdSe from the Materials Project. These energies put the crystal 24 meV per atom above its competing phases of other formulas, which is within the functional's error, so it is taken as level with them, which narrows the chemical potentials' range or fixes them.", "At a charge of 0 the defect can capture an electron from the conduction-band bottom, which frees 1.24 eV. Its luminescence isn't settled, since its levels aren't, so these numbers are only for information. The atoms then move, by 4.0 amu^½ Å in mass-weighted distance, and give 0.44 eV to phonons, so the emission peaks at 0.79 eV. Of that relaxation, 0.11 eV is the correction for the cell's size, mostly for the ions' polarisation beyond it. The motion and its forces are only those within the cell. By the forces that set off that motion, the phonons' mean energy is 26 meV, and so the Huang–Rhys factor is 17. That makes the band 0.25 eV wide at half its height in the cold, and 0.37 eV at 300 K. The two states' parabolas cross 0.36 eV up, which is the classical barrier to capture without light. Any error in HSE06's gap passes into these energies.", "At a charge of +1 at least one starting structure didn't settle, or rearranged the whole cell, and is left out.", "These further numbers aren't settled. A state at a charge of +1 isn't counted, since the whole cell rearranged. If it is counted, then by r²SCAN+rVV10's own states, at +1, 0 and −1, without the trapped one, the uncounted state at a charge of +1 misses being stable by 0.48 eV."]}, "run_times": {"this_property": ["Our DFT code, r²SCAN single point, 2 runs (8 atoms): 6 s (75 k-points) and 24 s (200 k-points) on 4 vCPUs.", "Our DFT code, r²SCAN single point with band energies, 3 runs (8 atoms, 75 k-points): from 10 s (bands at 4 k-points) to 15 s (bands at 3 k-points) on 4 vCPUs (Intel Xeon), summing to 36 s.", "Our DFT code, HSE06 single point (8 atoms, 75 k-points): 44 s on 16 vCPUs (AMD EPYC).", "Our DFT code, r²SCAN DFPT Γ-point phonons, permittivity and Born charges with their ground state (8 atoms, 5×5×5 k-mesh, 8×8×8 k-mesh for the density and further k-points of its own for the field's response): 2.3 min on 16 vCPUs (AMD EPYC).", "pydefect, finite-size charge corrections, 11 runs: 2 to 3 s each on 4 vCPUs (AMD EPYC), summing to 29 s.", "Its runs, timed or not, include those on the perfect crystal, and any on an element, but not those behind its hull of competing phases."]}}